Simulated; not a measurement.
{"formula": "Yb2Os2O7", "space_group": "Imma", "property": "magnetic ground state among collinear orders", "method": {"name": "r²SCAN", "program": "dft", "known_error": "On compounds of Ce, Yb and the actinides in our tests, it told rightly whether a magnet has a net moment or is an antiferromagnet in 29 of 41, and gave moments to 30 of 43 that have no magnetic order. Its competing phases and elements may have used any of our builds. Put on one zero, their energies agreed within 0.13 meV per atom in nine of ten, but about one magnetic run in fifty ended in another state."}, "notes": ["The moments are spins alone, and a site's is that within a sphere whose radius is about 0.4 of its atom's shortest bond. That holds only a third to three quarters of a 4d or 5d ion's spin.", "A label such as Yb1 counts that element's sites, in the structure's order.", "The values with spin–orbit coupling rest on a further run, with no atom moved and the spins started along c. All the others leave it out.", "r²SCAN binds trivalent Yb too weakly, by about 0.6 eV for each Yb atom beyond its usual error, and divalent YbCl₂ by 0.4, in our tests against measurement. It also puts Yb's filled 4f levels too high, which narrows the gap of a compound of divalent Yb or closes it.", "The magnetic orders were compared without spin–orbit coupling, which is strong on Os, and can change which is lowest.", "r²SCAN can give a metal moments that are too large, or that the real one lacks, and can choose the wrong order."], "caution": "Some of these results are doubtful; see the notes after them.", "structure": {"cell": {"a": 7.252, "b": 10.17, "c": 7.124}, "sites": [["Yb", "4a", 0, 0, 0], ["Yb", "4c", 0.25, 0.25, 0.25], ["Os", "4b", 0, 0, 0.5], ["Os", "4d", 0.25, 0.25, 0.75], ["O", "4e", 0, 0.25, 0.8494], ["O", "8h", 0, 0.1076, 0.2622], ["O", "16j", 0.2168, 0.1173, 0.5524]], "relaxed_in": "r²SCAN", "starting_structure": "a guess, made by putting other elements into another crystal's structure, and relaxing or resizing it with learned potentials"}, "values": {"magnetic_order": "ferrimagnetic", "kind_of_order_is_decided_in_this_method": false, "net_moment_μB_per_formula_unit": 2.0, "magnetisation_T": 0.18, "site_moments_μB": {"Yb1": 0.67, "Yb2": 0.62, "Os1": -0.94, "Os2": 1.15, "O1": 0.21, "O3": 0.03}, "spin_polarisation_at_fermi_level_percent": -100, "whole_band_gap_of_the_insulating_spin_eV": 0.7, "with_spin_orbit": {"sizes_of_spin_moments_μB": {"Yb": 0.57, "Os": {"from": 0.9, "to": 1.04}, "O": {"from": 0.02, "to": 0.19}}, "net_spin_moment_μB_per_formula_unit": 1.65}, "without_it_on_the_same_k_points": {"sizes_of_spin_moments_μB": {"Yb": 0.65, "Os": {"from": 0.93, "to": 1.14}, "O": {"from": 0.03, "to": 0.21}}, "net_spin_moment_μB_per_formula_unit": 2.0}, "list_of_orders": [{"order": "the ground state's order (spins opposed in all of the Os1–Os2 pairs at 3.59 Å, none of the Os2–Os2 pairs at 3.63 Å, none of the Yb1–Yb2 pairs at 3.59 Å and all of the Os1–Yb1 pairs at 3.56 Å)", "energy_meV_per_magnetic_atom": -59}, {"order": "spins opposed in all of the Os1–Os2 pairs at 3.59 Å, none of the Os2–Os2 pairs at 3.63 Å, none of the Yb1–Yb2 pairs at 3.59 Å and none of the Os1–Yb1 pairs at 3.56 Å", "energy_meV_per_magnetic_atom": -58}, {"order": "spins opposed in all of the Os1–Os2 pairs at 3.59 Å, none of the Os2–Os2 pairs at 3.63 Å, all of the Yb1–Yb2 pairs at 3.59 Å and all of the Os1–Yb1 pairs at 3.56 Å", "energy_meV_per_magnetic_atom": -58}, {"order": "parallel spins", "energy_meV_per_magnetic_atom": 0}, {"order": "Os opposed to Yb (spins opposed in none of the Os1–Os2 pairs at 3.59 Å, none of the Os2–Os2 pairs at 3.63 Å, none of the Yb1–Yb2 pairs at 3.59 Å and all of the Os1–Yb1 pairs at 3.56 Å)", "energy_meV_per_magnetic_atom": 9.2}]}, "ground_state": {"method": "r²SCAN", "program": "dft", "energy_above_hull_meV_per_atom": 46}, "notes_on_the_results": {"notes": ["By their coarse meshes of k-points, the list's energies can be several meV off.", "The polarisation is averaged over about 0.1 eV, and is negative since it favours the minority spin.", "The crystal lies 46 meV per atom above another structure of this formula, one built by analogy in space group Fd-3m.", "The magnetic order is undecided, since the lowest states are too close to rank with confidence. One of them has a net moment of 0.9 μB per formula unit, and the values are for another. Os spins are opposed in all of the Os1–Os2 pairs at 3.59 Å and in none of the Os2–Os2 pairs at 3.63 Å.", "This is the lowest state found from 71 collinear starts. The list's distances and energies, per Yb or Os atom, are from rougher runs with fewer k-points, on one structure close to the final one. With the two compared states relaxed and with the full k-points, this state lies 0.1 meV per Yb or Os atom below the state that parallel spins led to. The list leaves out further states, from −44 up.", "It is a half-metal, with its gap in the majority spin.", "With an open 4f shell on Yb, the crystal may really have a gap: in our tests r²SCAN left none in NaYbS₂, to which HSE06 gave 2.2 eV."]}}